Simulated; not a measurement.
{"formula": "Ba2Pt4InSn", "space_group": "P-3m1", "property": "Bader charges", "method": {"name": "r²SCAN, with Bader's analysis of the density", "program": "our DFT code", "known_error": "In our tests on over 100 crystals, our DFT code's and VASP's mean charges of an element differed by 0.01 e in the median, and by about 0.3 e at most, in perchlorates, where our DFT code's match a calculation with all the electrons."}, "notes": ["A Bader charge is not an oxidation state: in a salt it's usually smaller, and in an alloy it also counts how the atoms share the space.", "Our own script averages the atoms' charges, and gives any maximum of the density on a bond between two like atoms of a non-metal or metalloid to those atoms.", "Electrons between the atoms, as in an electride, count as an atom's unless the density has a maximum there.", "The values leave out spin–orbit coupling."], "values": {"mean_charges_e": {"Ba": 1.34, "Pt": -0.96, "In": 0.6, "Sn": 0.55}, "mean_basin_volumes_Å3": {"Ba": 28.2, "Pt": 26.6, "In": 21.5, "Sn": 23.2}}, "structure": {"cell": {"a": 4.636, "c": 11.149}, "sites": [["Ba", "2d", "1/3", "2/3", 0.2518], ["Pt", "2d", "1/3", "2/3", 0.5453], ["Pt", "2d", "1/3", "2/3", 0.9606], ["In", "1a", 0, 0, 0], ["Sn", "1b", 0, 0, 0.5]], "relaxed_in": "r²SCAN", "starting_structure": "a calculated one from the Open Quantum Materials Database"}, "ground_state": {"method": "r²SCAN", "program": "our DFT code", "energy_above_hull_meV_per_atom": 60, "magnetic_order": "none"}, "run_times": {"this_property": ["Our DFT code, r²SCAN single point with Bader charges (8 atoms, 540 k-points): 24 s on 4 vCPUs (AMD EPYC)."]}}